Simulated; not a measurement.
{"formula": "Si3P4", "space_group": "P-43m", "property": "point defect", "of": {"defect": "Si vacancy"}, "method": {"name": "HSE06 supercell at one k-point, with the atoms held where r²SCAN left them after a search in PBEsol, and corrected for its size", "program": "VASP 6.6.1, with our DFT code for the band gap and the permittivities, and pydefect 0.10.1 for the correction"}, "notes": ["At a charge of −2 or above, the vacancy's holes can bond the anions around it in many ways. So further starting structures brought those anions together, or moved one towards the empty site. The most promising new structures, if any, were also relaxed in r²SCAN, and count where it finds them clearly lower. A still lower one isn't ruled out."], "caution": "Some of these results are doubtful; see the notes after them.", "values": {"host_band_gap_eV": 1.02, "stable_charges": [0], "further_charges_may_be_stable": true, "transition_levels": []}, "structure": {"cell": {"a": 5.083}, "sites": [["Si", "3c", 0, 0.5, 0.5], ["P", "4e", 0.2274, 0.2274, 0.2274]], "relaxed_in": "r²SCAN", "starting_structure": "a calculated one from the Alexandria database"}, "ground_state": {"method": "r²SCAN", "program": "our DFT code", "energy_above_hull_meV_per_atom": 31, "magnetic_order": "none"}, "notes_on_the_results": {"notes": ["Charges from +4 to −4 were calculated, in a supercell of 56 atoms whose images lie 10.2 Å apart. There, at one mean-value k-point, away from Γ, VASP relaxed 44 defect structures with PBEsol, and then, with r²SCAN, the best at each charge that the defect held. A relaxation stops, often at its first step in the second functional, once it is predicted to gain under 4 meV more in the first or 8 meV in the second, and that gain is counted. One that runs out of steps may have up to 50 meV left. The size correction (after Kumagai and Oba) uses a static permittivity of 13.1.", "VASP then ran HSE06 on three of the defect's structures and on the perfect cell, with the atoms held. Those are the states that were stable in r²SCAN or might become so, and the hybrid hasn't tested any other charge. The valence-band top is the perfect cell's highest level, moved by r²SCAN's step from its k-point to the true top, and the gap of 1.0 eV is HSE06's by our DFT code.", "A charge of +1 isn't counted, since its last carriers may belong to the host, and stay near the defect only in so small a cell. But it may be a real state of the defect.", "As the Fermi level rises through the gap, the defect's charge seems to go from +1 to 0. (+1/0) isn't settled, and came out 0.14 eV above the valence-band top and 0.88 eV below the conduction-band bottom. No negative state was found to be stable in the gap.", "Counting from the valence-band top, the study from r²SCAN's energies, in the same gap, has no level in the gap.", "At a charge of 0, its 4 nearest P (at first 2.27 Å away) move about 0.5 Å inwards, and 4 atoms have between them formed 2 P–P bonds of 2.26 to 2.30 Å. At a charge of +1, with one unpaired electron and 62% of the atoms' spin on six P, its 4 nearest P (at first 2.27 Å away) move about 0.55 Å inwards, and 4 atoms have between them formed 2 P–P bonds of 2.26 to 2.31 Å.", "The remaining notes are on the crystal's structure and ground state.", "At its size, the gap in r²SCAN is typically 20 to 40% too narrow, by our tests, and can be under half the real one."], "on_the_method": {"known_error": "This sort of defect wasn't checked systematically, but donors' levels deeper than 0.1 eV were 0.3 eV from measured ones on average, and anion vacancies' 0.5 eV."}}, "run_times": {"this_property": ["Our DFT code, r²SCAN single point (7 atoms, 5×5×5 k-mesh): 3 s on 4 vCPUs (Intel Xeon 6975P-C).", "Our DFT code, HSE06 single point with band energies (7 atoms, 108 k-points, bands at 2 k-points): 15 s on 16 vCPUs (AMD EPYC).", "Our DFT code, r²SCAN single point with band energies (7 atoms, 128 k-points, bands at 4 k-points): 4 s on 4 vCPUs (AMD EPYC).", "Our DFT code, r²SCAN DFPT Γ-point phonons, permittivity and Born charges with their ground state (7 atoms, 500 k-points, 14×14×14 k-mesh for the density and further k-points of its own for the field's response): 45 s on 16 vCPUs (AMD EPYC).", "pydefect, finite-size charge corrections, 46 runs: 2 to 3 s each on 4 vCPUs, summing to 1.9 min.", "Its runs, timed or not, include those on the perfect crystal, and the semilocal search for the defect's structures."]}}